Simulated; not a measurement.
{"formula": "Ca4BiSbS", "space_group": "Cmcm", "property": "relaxed structure and formation energy", "method": {"name": "r²SCAN+rVV10", "program": "our DFT code"}, "notes": ["A learned potential took the relaxation's first steps, and DFT finished it. No distortion of lower symmetry was looked for, except any that an order of spins or orbitals brings, so the crystal may be unstable against one.", "The values with spin–orbit coupling rest on a further run, with no atom moved. All the others leave it out. In our tests on six compounds, our DFT code and VASP differed by 0.01 eV per atom on average in the coupling's effect on the formation energy.", "The hull is built from a list of measured and predicted phases of these elements, in the same method. Most of those were relaxed by a learned potential and then loosely by DFT, which in a few left the potential's cell as it was.", "Without spin–orbit coupling, which lowers free atoms of Tl, Pb, Bi and Po, the cohesive energy is too high.", "A label such as Ca1 counts that element's sites, in the structure's order.", "Our list of phases has no other structure of this formula, so none was compared.", "Without spin–orbit coupling, the gap in r²SCAN+rVV10 of a compound of Pb, Bi or Po can be far wider than the real one, as it is in PbTe and Bi₂Te₃.", "With spin–orbit coupling a gap in r²SCAN+rVV10 is usually too narrow, so it needn't be nearer the real one than the gap without."], "values": {"formation_energy_eV_per_atom": -1.441, "energy_above_hull_meV_per_atom": 81, "cohesive_energy_eV_per_atom": 3.91, "band_gap_eV": 1.1, "gap_is_direct": false, "least_direct_gap_eV": 1.23, "density_g_per_cm3": 4.0, "volume_Å3_per_atom": 31.02, "magnetic_order": "none", "formation_energy_with_spin_orbit_eV_per_atom": -1.43, "band_gap_with_spin_orbit_eV": 0.8, "least_direct_gap_with_spin_orbit_eV": 0.92, "dimensions_of_bonding": 3, "is_polar": false, "nearest_neighbours_Å": {"Ca–S": 2.57, "Ca–Sb": 3.11, "Ca–Bi": 3.13}, "neighbours": {"Ca1": "1 S at 2.88 Å, 3 Sb (1 at 3.11 and 2 at 3.70 Å) and 2 Bi at 3.69 Å", "Ca2": "1 S at 2.87 Å, 3 Bi (1 at 3.13 and 2 at 3.68 Å) and 2 Sb at 3.69 Å", "Ca3": "2 S at 2.57 Å (180° apart), 2 Sb at 3.39 Å and 2 Bi at 3.41 Å", "Bi": "9 Ca at 3.13 to 3.69 Å", "Sb": "9 Ca at 3.11 to 3.70 Å", "S": "6 Ca (4 at 2.57, 1 at 2.87 and 1 at 2.88 Å) [SCa₆ octahedron, uneven bonds]"}, "shortest_distances_of_other_pairs_Å": {"Ca–Ca": 3.63}, "lowest_mixture_of_other_formulas": [{"formula": "Ca16Sb11", "space_group": "P-42_1m", "share_of_atoms": 0.351, "formation_energy_eV_per_atom": -1.224, "structure_is_from": "Alexandria"}, {"formula": "CaS", "space_group": "Fm-3m", "share_of_atoms": 0.286, "formation_energy_eV_per_atom": -2.485, "structure_is_from": "the Materials Project"}, {"formula": "Ca3Bi2", "space_group": "Pnma", "share_of_atoms": 0.26, "formation_energy_eV_per_atom": -1.056, "structure_is_from": "our own calculations"}, {"formula": "Ca5Bi3", "space_group": "Pnma", "share_of_atoms": 0.104, "formation_energy_eV_per_atom": -1.048, "structure_is_from": "the Materials Project"}], "energy_above_that_mixture_meV_per_atom": 81}, "structure": {"cell": {"a": 7.269, "b": 16.442, "c": 7.266}, "sites": [["Ca", "4c", 0, 0.0736, 0.25], ["Ca", "4c", 0, 0.4229, 0.25], ["Ca", "8d", 0.25, 0.25, 0], ["Bi", "4c", 0, 0.6135, 0.25], ["Sb", "4c", 0, 0.8842, 0.25], ["S", "4c", 0, 0.2486, 0.25]], "relaxed_in": "r²SCAN+rVV10", "before_relaxation": {"source": "a calculated one from the Alexandria database", "space_group": "Cmcm", "cell": {"a": 7.332, "b": 16.568, "c": 7.335}, "sites": [["Ca", "4c", 0, 0.0733, 0.25], ["Ca", "4c", 0, 0.4223, 0.25], ["Ca", "8d", 0.25, 0.25, 0], ["Bi", "4c", 0, 0.6129, 0.25], ["Sb", "4c", 0, 0.8841, 0.25], ["S", "4c", 0, 0.2481, 0.25]]}}, "notes_on_the_results": {"notes": ["The formation energy is relative to fcc Ca, rhombohedral Bi, rhombohedral Sb and orthorhombic S₈.", "No moments survive from a start with parallel spins.", "The band gap is indirect, from Γ to the zone-boundary point k = (0, 1, 0). The least direct gap lies at Γ. Here k is in the reciprocal axes of the conventional cell."], "on_the_method": {"known_error": "On compounds with a large volume per atom in our tests, it missed measured formation enthalpies by 0.06 eV per atom and volumes by 1.7% on average. Its competing phases and elements may have used any of our builds. Put on one zero, their energies agreed within 0.13 meV per atom in nine of ten, but about one magnetic run in fifty ended in another state."}}, "run_times": {"relaxation_and_ground_state": ["The learned potential PET-MAD, first guess at the structure, which DFT may not use (14 atoms): 13 s on 4 vCPUs (Intel Xeon).", "Our DFT code, r²SCAN+rVV10 single point, 3 runs (14 atoms): from 13 s (16 k-points) to 24 s (90 k-points) on 4 vCPUs (AMD EPYC), summing to 54 s.", "Our DFT code, r²SCAN+rVV10 relaxation (14 atoms, 24 k-points, 5 steps): 11 s on 16 vCPUs (AMD EPYC).", "Our DFT code, r²SCAN+rVV10 single point with band energies (14 atoms, 36 k-points, bands at 33 k-points): 9 s on 16 vCPUs (AMD EPYC).", "Our DFT code, r²SCAN+rVV10 single point with band energies (14 atoms, 36 k-points, bands at 8 k-points): 12 s on 4 vCPUs (AMD EPYC).", "Our DFT code, r²SCAN+rVV10+SOC single point with band energies, 2 runs (14 atoms, 16 k-points): 16 s (bands at 9 k-points) and 22 s (with a search for the band edges over many further k-points) on 16 vCPUs (AMD EPYC).", "Together these used 21 vCPU-minutes."]}}